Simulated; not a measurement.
{"material": "amorphous Zn₅₀Ge₂₅W₂₀Al₅ oxide", "nominal_atomic_percent": {"Al": 1.87, "Ge": 9.35, "O": 62.62, "W": 7.48, "Zn": 18.69}, "how_its_cells_were_made": "The learned potential PET-MAD-S 1.6 cooled 6 melts of about 101 atoms (starting temperature 3000 to 3400 K) at 66 to 75 K/ps, with its pressure corrected to DFT's, to 45% of their starting temperature, and then to 300 K in a few ps. VASP, in r²SCAN+rVV10 without spin, then relaxed each glass's atoms and volume at 0 K. Springs kept the hot anions from pairing. So fast a quench leaves more disorder than a real glass has, and the composition may really crystallise or unmix.", "cells": 6, "density": {"method": "The volume that VASP's r²SCAN+rVV10 gave after the learned potential's quench.", "known_error": "It was 4% from the measured density (root mean square) in 45 oxide glasses and dense films.", "g_per_cm3": 5.36}, "thermal_conductivity": {"method": "Calculated by the harmonic theory of Allen and Feldman, in r²SCAN+rVV10 without spin, by our plane-wave PAW DFT code. That relaxed each cell's atoms again at its volume, to 0.003 eV/Å, and found its force constants by perturbation theory, at 500 eV and Γ. They were interpolated to 4×4×4 wavevectors, with the long-ranged forces of the Born charges. A mode's diffusivity sums its couplings to the others by the heat flux, and we gave that sum's delta function a Gaussian's standard deviation of 0.99 to 1.1 meV, which is four spacings of the lower half of the modes. The modes have Bose–Einstein statistics, and the structure is frozen at every temperature. Anharmonicity, the long free paths of sound waves, any electrons' heat and a film's interfaces are left out.", "known_error": "It usually reads low, and it failed its check on films. For about 55 bulk oxide glasses at room temperature, it gave a median 0.8 of the measured value, and 0.65 to 1.1 for eight in ten. About a quarter of those were measured as diffusivities, which we multiplied by our own heat capacities. For 19 oxide and nitride films the median was 0.8 too, but that range was 0.5 to 1.6, and it predicted the changes between one laboratory's films no better than assuming none. In–Zn and In–Ga–Zn oxides read 0.45 to 0.75, and no oxide of Hf or Zr could be checked. Other temperatures are nearly unchecked, and the cold values can be much lower still, as Si₃N₄'s was at 100 K.", "numerical_tests": "In tests on three to fourteen oxide cells each, other k-points, a higher cutoff or HSE06 moved the value at 300 K by under 2%. Twice the atoms moved Al₂O₃'s by 2%, and SiO₂'s by −1 ± 8%. VASP's force constants, with our own sum, agreed within 3% in two cells.", "at_300_k_w_per_m_k": 0.601, "its_standard_error_over_the_cells": 0.02, "by_cell_at_300_k_w_per_m_k": {"1": 0.601, "2": 0.579, "3": 0.562, "4": 0.553, "5": 0.64, "6": 0.674}, "thermal_diffusivity_at_300_k_mm2_per_s": 0.261, "by_temperature_w_per_m_k": {"100 K": 0.366, "150 K": 0.465, "200 K": 0.528, "250 K": 0.57, "300 K": 0.601, "400 K": 0.641, "500 K": 0.665, "600 K": 0.679}}, "minimum_thermal_conductivity": {"method": "Cahill and Pohl's formula, for comparison, with the speeds of sound from Voigt's averages of VASP's r²SCAN+rVV10 elastic constants. For those a learned potential proposed how the ions follow a strain.", "known_error": "For about 75 oxides and nitrides, the value at 300 K was a median 1.0 times the measured one, and 0.7 to 1.6 for eight in ten. Such cells' Young's moduli average about a fifth under the measured ones, so the speeds are probably a tenth low.", "longitudinal_and_transverse_speeds_km_per_s": [4.06, 2.17], "at_300_k_w_per_m_k": 0.77, "at_high_temperature_w_per_m_k": 0.83}, "thermodynamics": {"method": "Our harmonic sums over the same r²SCAN+rVV10 modes of our DFT code, at constant volume.", "known_error": "They weren't checked against measurements. They leave out anharmonicity, expansion, the glass transition and the configurational entropy.", "heat_capacity_j_per_g_k": {"100 K": 0.201, "150 K": 0.284, "200 K": 0.346, "250 K": 0.393, "300 K": 0.429, "400 K": 0.478, "500 K": 0.507, "600 K": 0.526}, "vibrational_entropy_at_300_k_j_per_k_and_mole_of_atoms": 21.5, "zero_point_energy_mev_per_atom": 70.4}, "vibrations": {"method": "Our sums over the same harmonic r²SCAN+rVV10 modes and Allen–Feldman diffusivities of our DFT code, with the cells pooled. A participation ratio is 1 where all atoms share a mode's energy equally.", "known_error": "They weren't checked against measurements. In four cells of various glasses, VASP's wavenumbers agreed within about 5 cm⁻¹ (root mean square). So small a cell describes the lowest band poorly, and overstates a localised mode's participation ratio.", "columns": ["per cent of the modes", "their mean diffusivity in mm²/s", "per cent of the conductivity at 300 K", "their mean participation ratio at Γ", "per cent of the infrared intensity at Γ, by the Born charges of every cell"], "by_wavenumber_per_cm": {"0 to 100": [12.7, 0.438, 28.4, 0.27, 1.0], "100 to 200": [20.1, 0.323, 32.0, 0.37, 4.9], "200 to 300": [16.1, 0.253, 18.8, 0.39, 8.5], "300 to 400": [13.2, 0.183, 9.9, 0.31, 10.6], "400 to 500": [9.0, 0.114, 3.7, 0.17, 10.1], "500 to 600": [7.1, 0.103, 2.2, 0.12, 11.3], "600 to 700": [4.4, 0.097, 1.0, 0.08, 13.6], "700 to 800": [6.4, 0.153, 1.9, 0.12, 17.9], "800 to 900": [6.5, 0.171, 1.7, 0.12, 15.7], "900 to 1000": [3.7, 0.085, 0.4, 0.06, 5.7], "1000 to 1100": [0.7, 0.013, 0.0, 0.03, 0.8]}}, "dielectric_response": {"method": "Perturbation theory in r²SCAN+rVV10 by our DFT code, on a shifted 2×2×2 mesh, with the ions' part from the harmonic modes at Γ. One soft mode can dominate that part in a cell, so these are medians over every cell.", "known_error": "These weren't themselves checked against measurements. In 356 oxide cells both constants were a median 2% above those of a method in VASP, whose static constant erred by about 25% against measured oxides. That one was 1.6 to 1.8 times too high for five of nine films with much La or Zr, and only 0.4 to 0.6 of the four highest measured constants, those of Nb₂O₅, SrTa₂O₆, LaLuO₃ and a bismuth borate.", "electronic_dielectric_constant": 3.44, "static_dielectric_constant": 10.9, "mean_born_charges_e": {"Al": 3.09, "Ge": 3.39, "O": -1.83, "W": 4.81, "Zn": 2.24}}, "run_times": ["r²SCAN+rVV10 relaxation, perturbation theory with a field and Allen–Feldman sums in our DFT code, 6 runs (96 to 102 atoms): 530 to 712 s each on 16 vCPUs (AMD EPYC)."]}